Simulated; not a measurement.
{"formula": "La2ScVO6", "space_group": "P2_1/c", "property": "magnetocrystalline anisotropy and orbital moments", "method": {"name": "r²SCAN with spin–orbit coupling, in the projected form, by second variation, without the spins' canting", "program": "dft", "known_error": "Our tests hardly cover such a crystal, and so don't give its error. r²SCAN has no unique form for spins that can tilt. On 60 random magnets with small cells, in the DFT code but with older PAW data and coarser k-meshes, the spin–orbit part in its multicollinear form, which we trust less, differed from the projected form's by a median of 21%, and had the other sign for 6."}, "notes": ["Spin–orbit coupling is added to the collinear state by second variation. In r²SCAN the spin moments within atomic spheres are V ±1.47 μB. This calculation leaves out the U, so its moments and gap differ from the ground state's. Without spin–orbit coupling, and on a rough k-mesh, the gap is about 0.8 eV.", "The anisotropy is for 0 K, and includes the dipolar energy. We haven't tested the orbital moments against measurements.", "The remaining notes are on the crystal's structure and ground state.", "In our tests on oxides, the gap in r²SCAN with a U missed measured ones by 0.5 eV on average, and was about as often too wide as too narrow.", "r²SCAN+U can choose the wrong magnetic order, or give one to a crystal that really has none."], "caution": "Some of these results are doubtful; see the notes after them.", "structure": {"cell": {"a": 5.589, "b": 5.654, "c": 9.8, "beta": 124.58}, "sites": [["La", "4e", 0.2582, 0.0412, 0.7506], ["Sc", "2a", 0, 0, 0], ["V", "2d", 0.5, 0, 0.5], ["O", "4e", 0.1644, 0.0233, 0.2508], ["O", "4e", 0.2592, 0.7026, 0.0451], ["O", "4e", 0.3437, 0.2131, 0.0451]], "relaxed_in": "r²SCAN+U (U = 1 eV on V)", "starting_structure": "a calculated one from the Alexandria database"}, "values": {"anisotropy_constant_MJ_per_m3": 0.0021, "anisotropy_energy_meV_per_magnetic_atom": 0.0017, "hard_axis": "[1 0 0.68]", "direction_is_clear_of_the_known_error": false, "orbital_moments_μB": {"spins along [1 0 −0.30]": {"V": -0.035}, "spins along b": {"V": -0.035}}}, "ground_state": {"method": "r²SCAN+U", "program": "dft", "energy_above_hull_meV_per_atom": 5, "magnetic_order": "antiferromagnetic"}, "notes_on_the_results": {"notes": ["In the calculated order, spins are parallel out to 5.59 Å, and opposed in 4/5 of the V–V pairs at 5.66 Å and in none at 7.95 Å. The real crystal's pattern can be another.", "These values may be far off, even in sign, since it is an insulator whose V has 2 of one spin's d orbitals, and none of the other's, over 80% full.", "The easiest direction comes out as [1 0 −0.30]. Spins along b cost 0.0017 meV per magnetic atom more, and along [1 0 0.68], the hardest, 0.1453. The barrier between the first two is K = 0.0021 MJ/m³, to within about 0.0001 from the k-points and their smearing. K is less than semilocal functionals usually miss by in an insulator, so which direction is easier isn't settled.", "In meV per magnetic atom, the energy along b less that along [1 0 −0.30] is made of +0.0020 from spin–orbit coupling in second variation and −0.0003 from the dipolar fields between the atoms (without a sample's shape). Half the change in each element's spin–orbit energy is La −0.0013, Sc −0.0001, V +0.0025, O +0.0009. That splits what two elements cause together equally between them, and would add up to the first part if second order were exact.", "Orbital moments are means over a site's atoms, projected on orthogonalised (Löwdin) atomic orbitals, in second variation, and positive where parallel to the atom's spin.", "The dipolar part is summed over the spin density of the run without spin–orbit coupling. It leaves out each atom's field on itself, taking an atom to be all the points that lie nearest to it.", "In its projected form, r²SCAN sees the spin density only along the direction that is being tested, so a tilt of the spins away from that direction has no exchange field. Symmetry lets the spins cant when they lie along some of these directions. The projected form leaves out the energy of that canting, which can exceed the whole anisotropy, and reverse its sign. Second variation in the multicollinear form, which includes canting but can also give an ion a false anisotropy, above all one of spin ½, would make the whole energy along b less that along [1 0 −0.30] +0.0122 meV per magnetic atom, in place of +0.0017.", "The finest k-mesh has 600 points, with a smearing of 0.05 eV. The directions are compared by their free energies at that smearing. The PAW data and the cutoff, of 594 eV, are the defaults of the DFT code."]}, "run_times": {"this_property": ["r²SCAN single point, 2 runs (20 atoms, spin-polarised): 36 s (32 k-points) and 45 s (75 k-points) on 8 vCPUs (Intel Xeon).", "NumPy and SciPy, dipolar sum over the spin density: 10 s on 8 vCPUs (Intel Xeon).", "r²SCAN single point with force-theorem magnetic anisotropy, continued from the converged state, 2 runs (20 atoms, 75 k-points, 600-point k-mesh for the non-self-consistent bands, spin-polarised): 6.5 to 7.1 min each on 8 vCPUs (Intel Xeon).", "Together these used 2.0 vCPU-hours."]}}